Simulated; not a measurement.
{"title": "Selective deposition: MoF₆ [molybdenum hexafluoride] on a layer of the inhibitor hexyne [3-hexyne] on bare Mo(110)", "layer": {"each_molecule_binds_by": "hexyne → C₆H₉* + ½ H₂", "molecules_in_the_full_cell": 5, "molecules_per_nm2": 3.3, "note": "The layer is taken as given here, whether or not it would form and last at a process's temperature."}, "notation": "A star marks what is bound to the surface, and an inhibitor's group is written as its formula in square brackets.", "series": [{"series": "Selective deposition: MoF₆ [molybdenum hexafluoride] on a layer of hexyne [3-hexyne] on each surface", "what_changes": "the surface"}, {"series": "Selective deposition: each precursor on a layer of hexyne [3-hexyne] on bare Mo(110)", "what_changes": "the precursor"}, {"series": "Selective deposition: MoF₆ [molybdenum hexafluoride] on a layer of each inhibitor on bare Mo(110)", "what_changes": "the inhibitor"}], "method": {"slab": "The slab was cut from the bulk crystal, with 4 atomic layers. The lowest 2 are held at the bulk's places. Its pattern was then repeated in a wider cell. Learned potentials proposed the layer's packing. For this record DFT relaxed all but the 44 held atoms of the slab's 163 (Mo₈₈C₃₀H₄₅), in a periodic cell of 12.96 by 13.34 Å at 117° (1.54 nm²) that is 27.5 Å high. Those atoms and that height are the full layer's.", "dft": "Plane-wave PAW DFT, with a cutoff of 570 eV (around which the plane waves fade out), a 2×2 mesh of k-points shifted from Γ by 0.5 and 0.5 of a step, Gaussian smearing of 0.2 eV and a dipole correction. Each gas is one molecule in a box, at the same cutoff. Structures were converged on r²SCAN+rVV10's own forces, to 0.05 eV/Å, or at worst 0.1, unless a doubt says otherwise, by our optimiser, in which a learned potential only chooses the next point. Each energy is then a single point with a search for lower electronic states, magnetic ones included. The values in optB88-vdW and rev-vdW-DF2 are such single points on r²SCAN+rVV10's structures, and not those methods' own minima or saddles.", "search": "The structures were proposed by the potential PET-MAD (PET-MAD-S 1.6, learned from r²SCAN without spin), with D3(BJ) added. For binding, the whole precursor was dropped on the layer from up to 32 starts, and the lowest were briefly annealed with the layer. A reaction's own start counts as bound too, unless the potential's way in to it has a hump that would hinder it. A lower start behind such a hump is noted, or listed as a reaction if it binds by over 1.8 eV. Each search's energies count from the lowest, in DFT, of a few forms of the layer alone, among them any lower one that it had itself made. These reactions were searched, unless a note says otherwise: the sort that is fastest on the clean face and up to two others, at the roomiest places that the layer leaves, and the likeliest of a few sorts of attack on the inhibitor. For each, the precursor was lowered into the layer from up to 32 starts, held with its bonds half made, and annealed. The lowest structures were climbed to saddles, or scanned along those bonds. Where the top was low, the precursor was also drawn back out by stages, to look for a higher point on its way in. DFT then converged the best path's top and its products, but didn't follow the path between them. A saddle has a negative curvature in DFT along the reacting bonds, and may have soft unstable motions besides. Where none was reached, the top is a structure that springs held, without the springs' energy, which can lie above or below the true saddle. Where the way in has a top too, the values are for the one whose free energy at 500 K is estimated to be higher, and each rate takes whichever is higher by its own method and temperature. A second learned potential also annealed some of the best structures, and its structure is used where DFT found that clearly lower, or as a doubt says. A lower pose or path, or another reaction altogether, may exist.", "warnings": "The optimiser's points go through the program's interface for dynamics, which can warn of a trajectory's energy whenever the search jumps to an unrelated structure. A real change of electronic state at a given structure shows against its single point, and is then listed as a doubt.", "states": "All of these are r²SCAN+rVV10's, unless a key names another method. An atom's number is its place in the cell, and a bonded neighbour is any atom within about 1.3 times the sum of the covalent radii, which at a saddle can be a mere contact. Energies count from the surface before the step, with any arriving gas far away. Atoms' moments are Hirshfeld's. The dipole is the whole cell's, and is positive where its positive end is on top. The room above a site is the mean distance to the inhibitors' nearest heavy atom from points 1.5, 3 and 4.5 Å above it, each counted up to 6 Å. Positions are those of the precursor and the atoms that hold it, with the vacuum along +z.", "rates": "Rates are by transition-state theory, from each named method's energies on r²SCAN+rVV10's structures, with a value for each temperature. The spread is the range of the methods' logarithms. rev-vdW-DF2 and optB88-vdW are close kin, so their agreement shows little. Gases are ideal, with their translation, rigid rotation, symmetry number and spin. Vibrations from the clean face are r²SCAN+rVV10's harmonic ones for the same sort of state without the inhibitor, so they leave out any entropy that crowding takes. Estimated vibrations come from a rule of ours, which turns a gas's rigid motions into soft vibrations and is fitted to calculated ones, so their prefactors are only typical ones. On 919 calculated states, most of them outside that fit, it misses the free energy's thermal part by 12% on average (about 13-fold in a rate at 280 °C), and by far more with bulky ligands, so it's shifted to match a like calculated state where there is one. Every site is taken to cover 0.2 nm², to match the calculated one, to ignore its neighbours and to trap each molecule that strikes it while it's empty. Desorption follows from that by detailed balance. “At once” marks a constant over kT/h, about 10¹³ s⁻¹, where this theory fails and no spread is given. A reaction's rate is how fast an unreacted site is converted for good, if that were its only reaction. A product can fall back until its by-product leaves, or until a further step uses it up, which is assumed to take a second. Only the time that a site spends unreacted is counted, unless a reaction's note says otherwise, so a rate can exceed that step's. A reaction with no barrier, whose product lies below the bound molecule, is taken straight from the gas, with no wait as that molecule, so its rate is an upper limit. The rate includes the wait for a molecule, so it can't exceed the collisions, and methods that all reach that limit may still differ on the barrier. Tunnelling, other conformers and a weakly bound molecule's free gliding are left out, so the spread isn't the whole error. These are single steps on an ideal face, and not rates of growth. An unbonded top on the way in has a loose molecule's estimate, plus 0.14 eV at 500 K, which is the mean excess of six such tops' own vibrations on oxides."}, "known_errors": ["This method's transition states missed our check against measurements: r²SCAN+rVV10 put 18 of 19, mostly of small molecules on silicon and metals, lower against the gas than experiments do, and was off by 0.38 eV on average (76% of their mean size, or 3.7 decades in a rate at 250 °C), and rev-vdW-DF2 by 0.30 eV (59%). A second check judged r²SCAN+rVV10's mean errors by pass marks that we fixed beforehand. Its measurements are mostly of small molecules, and its desorptions mostly of weakly bound ones, near 200 K. The 55 free-energy barriers to desorption from metals were 22% off, mostly too high, which passes, but is no better than guessing one value for all (rev-vdW-DF2 was 30% off, mostly too low, and misses). Without Au and Ag r²SCAN+rVV10's error is 32%, which would miss. The 31 on bare oxides and graphite were 18% off, which passes (rev-vdW-DF2 was 29% off, and misses). The 20 prefactors of desorption were 1.5 decades off, mostly too high, which only just passes, but is no better than guessing one value for all. The 16 free-energy barriers to a first reaction on metals were 26% off, mostly too low, which misses (rev-vdW-DF2 was 26% off, mostly too low, and misses). The 14 free-energy barriers to a layer's decomposition on metals were 51% off, mostly too high, which misses, and is no better than guessing one value for all (rev-vdW-DF2 was 50% off, and misses). The worst was four times too high, in a perfect layer that left its fragments no free site, and 3 more layers gave no value. The 10 chances that a precursor reacts at a collision were 4.2 decades off, too high in 8, which misses, and is no better than guessing one value for all (rev-vdW-DF2 was 4.0 decades off, too high in 8, and misses). About half of those references are our estimates from the dose that saturates a face, whereas the calculation is for its best site. The 12 chances that H₂ or CH₄ reacts at a collision with a metal were 1.6 decades off, too high in 12, which passes (rev-vdW-DF2 was 1.0 decades off, too high in 10, and passes). The 43 full layers' densities were 27% off, which misses. On metals the outcome was right for 42 of 43 molecules that react on heating, and 18 of 27 that leave whole, which misses. Another 5 of its slowest cases hadn't ended. No rate was checked for a precursor of Mo, Ru or Hf, on a native oxide, or for any precursor on a layer.", "The layer is one packing in a small periodic cell, on an ideal slab, and a missing molecule repeats in every cell. A real layer has a range of gaps, and boundaries and dirt, and can spread aside to make room. A co-reactant can also change it, as by hydrolysing a silane's remaining ligands. So these numbers don't say whether a real film grows. No barrier in a layer has been checked against a measurement.", "Forty cases on layers were searched again, from another seed and with twice the effort. In r²SCAN+rVV10, 76 bound states moved by 0.06 eV on average (5% of the binding), and three were lower by 0.2 to 0.9 eV. 126 reactions' tops moved by 0.15 eV (13% of their mean distance from the gas's level): 12 were lower by 0.2 to 1.3 eV, and 14 higher by 0.2 to 1.0. So the fastest rate at 250 °C moved over a hundredfold on 17 of 75 faces. Both searches share their potentials and their rules for sites, and can miss the same path.", "Outside the rates, energies are electronic ones, extrapolated to no smearing, with no zero-point, thermal or entropy terms and no spin–orbit coupling. They hold for this slab and coverage, and the slab's size wasn't varied for this case.", "These are calculated steps on ideal slabs, and no forecast of whether or where a film grows, even where the methods agree. A rule that we built on such steps called 22 of 50 published cases of selective deposition rightly (44%), where always saying “no selectivity” gets 25."], "on_the_full_layer": {"the_layer_alone": {"room_above_the_roomiest_site_Å": 2.3, "work_function_eV": 3.39, "dipole_e_Å": 1.23}, "binding": {"doubts": ["Some of these results are doubtful; see the notes after them."], "value": {"quantity": "adsorption energy of the whole precursor, which is negative where it binds", "eV": {"r²SCAN+rVV10": -1.5, "optB88-vdW": -1.42, "rev-vdW-DF2": -1.21}, "agreement": "The slab's 3 methods with dispersion agree on the sign, and span 0.29 eV, or 19% of r²SCAN+rVV10's value."}, "held_by": "the charge that it has traded with the surface, with no bond or hydrogen bond, going by distances", "shortest_distances_Å": {"its F to an inhibitor's H": 2.32}, "height_of_its_Mo_above_the_undisturbed_layer's_highest_heavy_atom_Å": 2.1, "bader_charge_of_the_bound_molecule_e": -0.78, "notes_on_the_results": {"doubts": ["The whole precursor binds more strongly once it has entered between the inhibitors, which is listed as a reaction.", "The bound precursor is partly or wholly an ion, with no bond to the face or the layer. Such ions repel, so this binding holds only for about one to a cell, and doesn't show that they would fill the sites. No hybrid checked that transfer of charge, which semilocal functionals tend to overstate."]}}, "reactions": [{"sort": "a reaction in which its Mo–F bond parts", "equation": "MoF₆ → MoF₄* + F* + F*"}, {"sort": "scission of its Mo–F bond", "equation": "MoF₆ → MoF₅* + F*"}, {"sort": "the whole precursor's entry between the inhibitors, to bind there", "equation": "MoF₆ → MoF₆*, between the inhibitors"}], "not_searched": ["No attack on the inhibitor was searched, since none of the usual sorts suits it and this precursor."], "rates": {"celsius": [250, 400, 550], "gas_pressure_Pa": 10, "log10_collisions_with_a_site_per_second": [4.2, 4.1, 4.1], "the_whole_molecule": {"vibrations": "estimated", "entropy_of_adsorption_J_per_mol_K_at_400_C_and_1_bar": -142, "desorption": {"log10_prefactor_per_second_at_400_C": 15.3, "arrhenius_activation_energy_eV_at_400_C": {"r²SCAN+rVV10": 1.36, "rev-vdW-DF2": 1.06, "optB88-vdW": 1.28}, "log10_rate_constant_per_second": {"r²SCAN+rVV10": [2.2, 5.2, 7.0], "rev-vdW-DF2": [5.0, 7.4, 8.8], "optB88-vdW": [3.0, 5.8, 7.5], "spread": [2.8, 2.2, 1.8]}}, "log10_share_of_sites_taken_if_it_did_not_react": {"r²SCAN+rVV10": [0.0, -1.1, -2.9], "rev-vdW-DF2": [-0.9, -3.2, -4.7], "optB88-vdW": [0.0, -1.6, -3.4], "spread": [0.9, 2.1, 1.8]}}, "reactions": [{"equation": "MoF₆ → MoF₄* + F* + F*"}, {"equation": "MoF₆ → MoF₅* + F*"}, {"equation": "MoF₆ → MoF₆*, between the inhibitors"}]}}, "on_the_layer_with_one_molecule_missing": {"the_layer_alone": {"room_above_the_roomiest_site_Å": 2.9, "work_function_eV": 3.51, "dipole_e_Å": 1.14}, "binding": {"value": {"quantity": "adsorption energy of the whole precursor, which is negative where it binds", "eV": {"r²SCAN+rVV10": -3.7, "optB88-vdW": -3.06, "rev-vdW-DF2": -2.66}, "agreement": "The slab's 3 methods with dispersion agree on the sign, and span 1.04 eV, or 28% of r²SCAN+rVV10's value."}, "held_by": "bonding of its F to the face's Mo", "shortest_distances_Å": {"its F to the face's Mo": 2.06}, "height_of_its_Mo_above_the_undisturbed_layer's_highest_heavy_atom_Å": -0.4, "bader_charge_of_the_bound_molecule_e": -1.68}, "reactions": [{"sort": "a reaction in which its Mo–F bond parts", "equation": "MoF₆ → its products* (Mo–F parted)"}, {"sort": "the reaction of a pose as DFT relaxed it", "equation": "MoF₆ → its products* (Mo–F parted)"}], "not_searched": ["No further reaction was searched, since in the learned potential the precursor reacts freely with the face itself."], "note_on_the_rates": "The bound precursor hardly leaves at these temperatures, so its metal is taken up however slowly it then reacts.", "rates": {"celsius": [250, 400, 550], "gas_pressure_Pa": 10, "log10_collisions_with_a_site_per_second": [4.2, 4.1, 4.1], "the_whole_molecule": {"vibrations": "estimated", "entropy_of_adsorption_J_per_mol_K_at_400_C_and_1_bar": -159, "desorption": {"log10_prefactor_per_second_at_400_C": 16.2, "arrhenius_activation_energy_eV_at_400_C": {"r²SCAN+rVV10": 3.6, "rev-vdW-DF2": 2.55, "optB88-vdW": 2.95}, "log10_rate_constant_per_second": {"r²SCAN+rVV10": [-18.5, -10.7, -5.8], "rev-vdW-DF2": [-8.4, -2.9, 0.6], "optB88-vdW": [-12.3, -5.9, -1.9], "spread": [10.1, 7.8, 6.4]}}, "log10_share_of_sites_taken_if_it_did_not_react": {"r²SCAN+rVV10": [0.0, 0.0, 0.0], "rev-vdW-DF2": [0.0, 0.0, 0.0], "optB88-vdW": [0.0, 0.0, 0.0], "spread": [0.0, 0.0, 0.0]}}, "reactions": [{"equation": "MoF₆ → its products* (Mo–F parted)"}, {"equation": "MoF₆ → its products* (Mo–F parted)"}]}}, "run_times": ["annealing of the layer with the learned potential PET-MAD and D3(BJ), 2 runs (148 to 163 atoms): 433 to 744 s each on 16 vCPUs (AMD EPYC).", "search for the precursor's poses on the layer with the learned potential PET-MAD and D3(BJ), 2 runs (155 to 170 atoms): 692 to 867 s each on 16 vCPUs (AMD EPYC).", "search for the precursor's reaction in the layer with the learned potential PET-MAD and D3(BJ), 3 runs (155 to 170 atoms): 2,548 to 5,625 s each on 16 vCPUs (AMD EPYC).", "r²SCAN+rVV10 relaxation of a molecule in the DFT code, with the learned potential PET-MAD choosing the steps (7 atoms): 32 s on 8 vCPUs (AMD EPYC).", "r²SCAN+rVV10 single point of a molecule in the DFT code, with a search for lower electronic states (7 atoms): 32 s on 8 vCPUs (AMD EPYC).", "r²SCAN+rVV10 relaxation, with the learned potential PET-MAD choosing the steps, 16 runs (148 to 170 atoms): 104 to 1,298 s each on 16 vCPUs (AMD EPYC, Intel Xeon).", "anneals by molecular dynamics, and relaxations with a learned potential, and not DFT, 5 runs (155 to 170 atoms): 61 to 190 s each on one shared H100.", "a run of the DFT code that needed more memory (170 atoms): 807 s on 16 vCPUs (Intel Xeon).", "r²SCAN+rVV10 single point, with a search for lower electronic states, 10 runs (155 to 170 atoms): 466 to 3,964 s each on 32 vCPUs (AMD EPYC, Intel Xeon).", "r²SCAN+rVV10 relaxation, with the learned potential PET-MAD choosing the steps, 6 runs (155 to 170 atoms): 609 to 3,817 s each on 32 vCPUs (AMD EPYC, Intel Xeon).", "r²SCAN+rVV10 single point, with a search for lower electronic states, 14 runs (148 to 170 atoms): 1,391 to 5,134 s each on 16 vCPUs (AMD EPYC, Intel Xeon).", "r²SCAN+rVV10 held relaxation, with the learned potential PET-MAD choosing the steps, 2 runs (170 atoms): 619 to 722 s each on 16 vCPUs (AMD EPYC, Intel Xeon).", "r²SCAN+rVV10 held relaxation, with the learned potential PET-MAD choosing the steps, 2 runs (170 atoms): 798 to 971 s each on 32 vCPUs (AMD EPYC).", "r²SCAN+rVV10 search for a saddle in the DFT code, with the learned potential PET-MAD choosing the steps, 4 runs (155 to 170 atoms): 577 to 4,638 s each on 16 vCPUs (AMD EPYC, Intel Xeon).", "r²SCAN+rVV10 search for a saddle in the DFT code, with the learned potential PET-MAD choosing the steps (170 atoms): 2,733 s on 32 vCPUs (Intel Xeon).", "rev-vdW-DF2 single point, with a search for lower electronic states, 4 runs (148 to 163 atoms): 1,243 to 1,859 s each on 16 vCPUs (Intel Xeon).", "optB88-vdW single point, with a search for lower electronic states, 4 runs (148 to 163 atoms): 606 to 2,123 s each on 16 vCPUs (Intel Xeon).", "rev-vdW-DF2 single point of a molecule in the DFT code, with a search for lower electronic states (7 atoms): 16 s on 8 vCPUs (AMD EPYC).", "optB88-vdW single point of a molecule in the DFT code, with a search for lower electronic states (7 atoms): 19 s on 8 vCPUs (AMD EPYC).", "rev-vdW-DF2 single point, with a search for lower electronic states, 11 runs (155 to 170 atoms): 267 to 1,136 s each on 32 vCPUs (AMD EPYC, Intel Xeon).", "optB88-vdW single point, with a search for lower electronic states, 11 runs (155 to 170 atoms): 206 to 1,194 s each on 32 vCPUs (AMD EPYC, Intel Xeon)."]}